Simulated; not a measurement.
{"formula": "Na2Cr2USe6", "space_group": "C2/m", "property": "relaxed structure and formation energy", "method": {"name": "r²SCAN", "program": "dft", "known_error": "On compounds of Pa to Cm in our tests, with or without rVV10, it missed over 50 measured formation enthalpies by 0.07 to 0.08 eV per atom and 147 volumes by 2.2% on average. Its competing phases and elements may have used any of our builds. Put on one zero, their energies agreed within 0.13 meV per atom in nine of ten, but about one magnetic run in fifty ended in another state."}, "notes": ["A learned potential took the relaxation's first steps, and DFT finished it. No distortion of lower symmetry was looked for, except any that an order of spins or orbitals brings, so the crystal may be unstable against one.", "The values with spin–orbit coupling rest on a further run, with no atom moved and the spins started along c. All the others leave it out. With Pa to Cm we haven't tested the coupling's effect on the formation energy against measurement, and it can differ much between functionals and between programs.", "The hull is built from a list of measured and predicted phases of these elements, in the same method. Most of those were relaxed by a learned potential and then loosely by DFT, which in a few left the potential's cell as it was.", "In our tests the cohesive energies of 22 transition metals missed by 0.4 eV per atom on average, and a compound carries its elements' errors in proportion.", "In our tests the cohesive energies of Th to Cm missed by up to 1 eV per atom.", "A label such as Se1 counts that element's sites, in the structure's order.", "The formation energy is relative to bcc Na, antiferromagnetic bcc Cr, α-U and trigonal Se.", "Our list of phases has no other structure of this formula, so none was compared.", "A partly filled 5f shell has several states in r²SCAN, and a calculation can end in one that is up to 0.1 eV per atom above the lowest, with another gap and another ranking of the magnetic orders.", "The moments on uranium are the spins alone, without the orbital moment, which opposes the spin and is usually as large or larger. The real moments on uranium, and their order, may be quite different, or they may vanish.", "Uranium has no stable isotope, so this crystal is radioactive.", "Its two gaps alone don't show whether spin–orbit coupling has inverted the bands.", "r²SCAN can choose the wrong magnetic order, or give one to a crystal that really has none."], "caution": "Some of these results are doubtful; see the notes after them.", "structure": {"cell": {"a": 6.533, "b": 11.612, "c": 7.347, "beta": 106.9}, "sites": [["Na", "4g", 0, 0.1605, 0], ["Cr", "4h", 0, 0.3332, 0.5], ["U", "2c", 0, 0, 0.5], ["Se", "4i", 0.293, 0, 0.2869], ["Se", "8j", 0.2456, 0.1816, 0.7105]], "relaxed_in": "r²SCAN", "before_relaxation": {"source": "a calculated one from the Alexandria database", "space_group": "C2/m", "cell": {"a": 6.547, "b": 11.452, "c": 7.46, "beta": 106.41}, "sites": [["Na", "4g", 0, 0.161, 0], ["Cr", "4h", 0, 0.3329, 0.5], ["U", "2c", 0, 0, 0.5], ["Se", "4i", 0.2921, 0, 0.2897], ["Se", "8j", 0.2446, 0.179, 0.7092]]}}, "values": {"formation_energy_eV_per_atom": -1.227, "energy_above_hull_meV_per_atom": 8, "cohesive_energy_eV_per_atom": 3.93, "band_gap_eV": 0.28, "gap_is_direct": false, "least_direct_gap_eV": 0.3, "density_g_per_cm3": 5.37, "volume_Å3_per_atom": 24.24, "magnetic_order": "ferromagnetic", "kind_of_order_is_decided_in_this_method": false, "net_moment_μB_per_formula_unit": 8.0, "formation_energy_with_spin_orbit_eV_per_atom": -1.227, "band_gap_with_spin_orbit_eV": 0.21, "dimensions_of_bonding": 3, "is_polar": false, "nearest_neighbours_Å": {"Cr–Se": 2.57, "U–Se": 2.8, "Na–Se": 2.93}, "neighbours": {"Na": "6 Se (2 at 2.93, 2 at 3.02 and 2 at 3.04 Å) [NaSe₆ octahedron, angles 75 to 104°]", "Cr": "6 Se (2 at 2.57, 2 at 2.58 and 2 at 2.61 Å) [CrSe₆ octahedron, angles 84 to 96°]", "U": "6 Se (2 at 2.80 and 4 at 2.82 Å) [USe₆ octahedron, angles 83 to 97°]", "Se1": "2 Cr at 2.61 Å, 1 U at 2.80 Å and 2 Na at 3.04 Å", "Se2": "2 Cr at 2.57 and 2.58 Å, 1 U at 2.82 Å and 2 Na at 2.93 and 3.02 Å"}, "shortest_distances_of_other_pairs_Å": {"Na–Na": 3.73, "Cr–Cr": 3.8, "Cr–U": 3.8}, "lowest_mixture_of_other_formulas": [{"formula": "Na2USe3", "space_group": "C2/m", "share_of_atoms": 0.545, "formation_energy_eV_per_atom": -1.569, "structure_is_by_analogy": true}, {"formula": "Cr2Se3", "space_group": "R-3", "share_of_atoms": 0.455, "formation_energy_eV_per_atom": -0.834, "structure_is_from": "the Materials Project"}], "energy_above_that_mixture_meV_per_atom": 8}, "notes_on_the_results": {"notes": ["Through its 6 Se, Na shares edges with 3 Na, 4 Cr and 2 U, and corners with 4 Cr and 2 U. Through its 6 Se, Cr shares edges with 4 Na, 3 Cr and 3 U, and corners with 4 Na. Through its 6 Se, U shares edges with 4 Na and 6 Cr, and corners with 4 Na.", "The magnetic order is undecided, since the lowest states are too close to rank with confidence.", "The band gap is indirect, from a point near k = (0.52, 0, −0.17) to a point near k = (0.63, 0, −0.17). At their nearest, the two edges' k-points lie 0.11 Å⁻¹ apart. Both edges of the gap belong to the majority spin. The least direct gap within one spin lies at a point near k = (0.59, 0, −0.16). r²SCAN puts the filled 5f levels of uranium too high and the empty ones too low, so the real gap may be much wider than r²SCAN's. Here k is in the reciprocal axes of the conventional cell."]}, "run_times": {"relaxation_and_ground_state": ["The learned potential PET-OMat, first guess at the structure, which DFT may not use (11 atoms): 13 s on 4 vCPUs (Intel Xeon).", "r²SCAN single point, 7 runs (11 atoms): from 22 s (48 k-points, light settings) to 60 s (4×4×4 k-mesh, spin-polarised, light settings) on 4 vCPUs (Intel Xeon), summing to 4.6 min.", "r²SCAN single point, 19 runs (spin-polarised): from 9 s (22 atoms, 24 k-points, light settings) to 98 s (44 atoms, 40 k-points) on 16 vCPUs, summing to 9.9 min.", "r²SCAN relaxation (11 atoms, 80 k-points, spin-polarised, 7 steps): 2.4 min on 16 vCPUs (Intel Xeon).", "r²SCAN single point with band energies, 3 runs (11 atoms, 160 k-points, spin-polarised): from 22 s (bands at 37 k-points) to 74 s (bands at 151 k-points) on 16 vCPUs (Intel Xeon), summing to 2.4 min.", "r²SCAN single point with band energies (11 atoms, 48 k-points, bands at 18 k-points, spin-polarised): 36 s on 4 vCPUs (Intel Xeon).", "r²SCAN+SOC single point with band energies, 2 runs (11 atoms, 48 k-points): 45 s (bands at 18 k-points) and 54 s (with a search for the band edges over many further k-points) on 16 vCPUs (Intel Xeon).", "Together these used 4.7 vCPU-hours."]}}